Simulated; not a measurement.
{"formula": "C28H34CoN4O12", "space_group": "P-1", "property": "magnetic ordering temperature, exchange couplings and magnons", "method": {"name": "r²SCAN+rVV10 fit to collinear orders' energies, with a classical Monte Carlo", "program": "The DFT code and UppASD 6.0.2", "known_error": "On insulators in our tests, it came within a quarter of the measured ordering temperature for 8 of 17, and was mostly too high."}, "notes": ["These values belong to the calculated collinear order, which may well not be the real one, and another order would have others.", "The couplings are from the energies of collinear orders, with the relaxed crystal held. 12 runs were made, in cells of up to 158 atoms. The k-meshes have 8 to 12 points.", "The model leaves out anisotropy, which can hold a collinear order against a small gain.", "The Curie–Weiss temperature is much rougher than an ordering temperature, and can have the wrong sign where couplings compete.", "A coupling's neighbours are the number of such pairs that an atom of its first site has, on average.", "With the same couplings, quantum spins S would have mean-field and Curie–Weiss temperatures (S + 1)/S times as large as these classical ones.", "The remaining notes are on the crystal's structure and ground state.", "Without a U, the gap in r²SCAN+rVV10 of a compound with moments on an open d shell can be several times too narrow.", "r²SCAN+rVV10 can choose the wrong magnetic order, or give one to a crystal that really has none."], "caution": "Some of these results are doubtful; see the notes after them.", "values": {"curie_temperature_K": null, "mean_field_temperature_K": null, "curie_weiss_temperature_K": -0.37, "model_keeps_the_order": false, "magnon_bandwidth_meV": null, "mean_spins_with_what_they_induce_μB": {"Co": 3.0}, "chief_couplings": [{"pair": "Co–Co", "distance_Å": 8.02, "neighbours": 2, "J_meV": -0.04}, {"pair": "Co–Co", "distance_Å": 9.62, "neighbours": 2, "J_meV": 0.0}]}, "structure": {"cell": {"a": 8.022, "b": 9.618, "c": 9.839, "alpha": 99.92, "beta": 92.05, "gamma": 106.54}, "sites": [["N", "2i", -0.0018, 0.4072, 0.7742], ["N", "2i", 0.1473, 0.8468, -0.0002], ["H", "2i", 0.0383, 0.3341, 0.1102], ["H", "2i", 0.0418, 0.7004, 0.2792], ["H", "2i", 0.0708, 0.5248, 0.2462], ["H", "2i", 0.0584, 0.864, 0.4855], ["H", "2i", 0.0944, 0.9628, 0.3761], ["H", "2i", 0.0852, 0.3674, 0.5219], ["H", "2i", 0.1063, 0.0214, 0.7672], ["H", "2i", 0.1758, 0.1902, 0.8511], ["H", "2i", 0.2337, 0.6282, 0.6184], ["H", "2i", 0.3245, 0.8811, 0.6178], ["H", "2i", 0.3449, 0.0167, 0.113], ["H", "2i", 0.3886, 0.3895, 0.1736], ["H", "2i", 0.4527, 0.6012, 0.003], ["H", "2i", 0.4476, 0.134, 0.8786], ["H", "2i", 0.45, 0.0151, 0.3592], ["H", "2i", 0.4511, 0.3484, 0.7259], ["H", "2i", 0.4785, 0.8186, 0.709], ["Co", "1a", 0, 0, 0], ["C", "2i", 0.0956, 0.7056, 0.935], ["C", "2i", 0.1337, 0.2032, 0.2804], ["C", "2i", 0.1451, 0.456, 0.8585], ["C", "2i", 0.186, 0.4293, 0.4669], ["C", "2i", 0.2025, 0.6138, 0.9304], ["C", "2i", 0.2274, 0.3598, 0.3417], ["C", "2i", 0.2701, 0.5769, 0.5218], ["C", "2i", 0.3091, 0.9014, 0.0638], ["C", "2i", 0.3578, 0.4427, 0.2716], ["C", "2i", 0.3686, 0.6711, 1.0008], ["C", "2i", 0.4021, 0.6571, 0.4519], ["C", "2i", 0.4228, 0.8172, 0.0682], ["C", "2i", 0.4449, 0.5886, 0.326], ["C", "2i", 0.4582, 0.8745, 0.6244], ["O", "2i", 0.0233, 0.1268, 0.3487], ["O", "2i", 0.1103, 0.8722, 0.3976], ["O", "2i", 0.1619, 0.0858, 0.856], ["O", "2i", 0.166, 0.1536, 0.1596], ["O", "2i", 0.2351, 0.3749, 0.8808], ["O", "2i", 0.4956, 0.7991, 0.4966]], "relaxed_in": "r²SCAN+rVV10", "starting_structure": "a measured one from the Crystallography Open Database"}, "ground_state": {"method": "r²SCAN+rVV10", "program": "dft", "energy_above_hull_meV_per_atom": 162, "magnetic_order": "ferromagnetic", "kind_of_order_is_decided_in_this_method": false}, "notes_on_the_results": {"notes": ["They are fitted to E = −Σ J e·e over pairs of unit vectors, so a positive J favours parallel spins. There are 3 couplings, out to 9.8 Å, which take in those of longer bonds. Of the couplings, 1 is too small to tell from none, and taken as none. The fit misses the energies by 0.00 meV per spin, where those energies span 0.10 meV per spin. One of the orders lies 0.10 meV per spin below the calculated order.", "All of one atom's couplings add up to: Co −0.10 meV.", "Cooled in UppASD, the model ends in a spiral or canted state, 0.10 meV per spin below this order. In that state the Co–Co pairs at 8.02 Å that are parallel in this order have a mean cosine of −1.00, and the Co–Co pairs at 9.62 Å that are parallel in this order have a mean cosine of −1.00.", "In a classical Monte Carlo (UppASD) the cooled state orders at 0.10 K, against 0.37 K in mean field. Since that state isn't the collinear order that was calculated, neither of its temperatures is given as a value. In one direction its order has next to no stiffness, since its layers or chains are hardly coupled or since couplings cancel, and a lone layer or chain of such spins never quite orders. So the Monte Carlo's figure is only an estimate: the temperature at which the order spreads across the finite sample that was simulated, or across one of its layers. Whether and where the real crystal orders would depend on its anisotropy and on quantum fluctuations, which are left out.", "The remaining notes are on the crystal's structure and ground state.", "Its volume ends 5% smaller than in the measured structure from which it began. The calculation leaves out thermal and zero-point expansion.", "The magnetic order is undecided, since the lowest states are too close to rank with confidence. The spins lie 8.0 Å or more apart and hardly couple, so they would be paramagnetic at all but the lowest temperatures."]}, "run_times": {"this_property": ["r²SCAN+rVV10 single point, 12 runs (158 atoms, spin-polarised): from 36 s (8 k-points) to 3.1 min (12 k-points) on 16 vCPUs (Intel Xeon), summing to 17 min.", "UppASD, classical Heisenberg Monte Carlo temperature scan with the model's ground state (1 spin and 2 couplings per cell, supercells of some thousands of spins): 20 s on 16 vCPUs (AMD EPYC).", "Together these used 4.7 vCPU-hours."]}}